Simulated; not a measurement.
{"formula": "Sr2CmMoO6", "space_group": "P2_1/c", "property": "magnetic ground state among collinear orders", "method": {"name": "r²SCAN+U (U = 2.7 eV on Mo)", "program": "dft", "known_error": "On oxides and halides with a U in our tests, it told rightly whether a magnet has a net moment or is an antiferromagnet in 158 of 184, missed measured ordered moments by 0.3 μB on average, and gave an order to 10 of 11 that really have none."}, "notes": ["The moments are spins alone, and a site's is that within a sphere whose radius is about 0.4 of its atom's shortest bond. That holds only a third to three quarters of a 4d or 5d ion's spin.", "A label such as O1 counts that element's sites, in the structure's order.", "The values with spin–orbit coupling rest on a further run, with no atom moved and the spins started along c. All the others leave it out.", "Nearly all the compounds of Cm from which the hull is built are copies of like elements' compounds, so a missing competing phase is likelier than usual.", "The gap in r²SCAN+U may be too narrow, but a U on Mo or W can also open a gap in a crystal that is really a metal."], "caution": "Some of these results are doubtful; see the notes after them.", "values": {"magnetic_order": "antiferromagnetic", "kind_of_order_is_decided_in_this_method": true, "net_moment_μB_per_formula_unit": 0.0, "site_moments_μB": {"Cm": [6.28, -6.28], "Mo": [0.53, -0.53], "O1": [0.03, -0.03]}, "with_spin_orbit": {"sizes_of_spin_moments_μB": {"Cm": 6.09, "Mo": 0.53}}, "without_it_on_the_same_k_points": {"sizes_of_spin_moments_μB": {"Cm": 6.28, "Mo": 0.53}}, "list_of_orders": [{"order": "the ground state's order (spins opposed in none of the Cm–Mo pairs at 4.10 Å, all at 4.20 Å, all of the Cm–Cm pairs at 5.85 Å and 2/3 at 5.88 Å)", "energy_meV_per_magnetic_atom": -13.6}, {"order": "spins opposed in half of the Cm–Mo pairs at 4.10 Å, all at 4.20 Å, half of the Cm–Cm pairs at 5.85 Å and 1/3 at 5.88 Å", "energy_meV_per_magnetic_atom": -10.1}, {"order": "spins opposed in none of the Cm–Mo pairs at 4.10 Å, half at 4.20 Å, half of the Cm–Cm pairs at 5.85 Å and 1/3 at 5.88 Å", "energy_meV_per_magnetic_atom": -9.3}, {"order": "Cm opposed to Mo (spins opposed in all of the Cm–Mo pairs at 4.10 Å, all at 4.20 Å, none of the Cm–Cm pairs at 5.85 Å and none at 5.88 Å)", "energy_meV_per_magnetic_atom": -6.5}, {"order": "parallel spins", "energy_meV_per_magnetic_atom": 0}]}, "structure": {"cell": {"a": 5.875, "b": 5.995, "c": 10.053, "beta": 125.32}, "sites": [["Sr", "4e", 0.267, 0.0416, 0.7503], ["Cm", "2a", 0, 0, 0], ["Mo", "2d", 0.5, 0, 0.5], ["O", "4e", 0.1841, 0.0267, 0.2768], ["O", "4e", 0.2788, 0.6984, 0.0481], ["O", "4e", 0.3599, 0.2298, 0.0541]], "relaxed_in": "r²SCAN+U (U = 2.7 eV on Mo)", "starting_structure": "a guess, made by putting other elements into another crystal's structure, with its cell estimated from like compounds, by learned potentials and a fit to DFT's volumes"}, "ground_state": {"method": "r²SCAN+U", "program": "dft", "energy_above_hull_meV_per_atom": 24}, "notes_on_the_results": {"notes": ["By their coarse meshes of k-points, the list's energies can be several meV off.", "Spins are parallel out to 4.10 Å, and opposed in all of the Cm–Mo pairs at 4.20 Å and in all of the Cm–Cm pairs at 5.85 Å. The spins form alternating (010) layers, 3.0 Å apart. The pairs that O bridges at over 140° are Cm–O–Mo at 4.10 Å (149°), all parallel; and Cm–O–Mo at 4.20 Å (151 to 153°), all opposed.", "This is the lowest state found from 19 collinear starts. The list's distances and energies, per Cm or Mo atom, are from rougher runs with fewer k-points, on the structure relaxed from parallel spins. With the two compared states relaxed and with the full k-points, this state lies 13.9 meV per Cm or Mo atom below parallel spins. The list leaves out further states, from −8.0 up.", "The electrons with a U may settle in several states, and this is the lowest that a search found in this cell."]}}